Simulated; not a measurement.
{"material": "amorphous SiO₂/largely crystalline HfO₂ with an oxide layer of 75% Te and 25% Ga", "family": "dipole layers between amorphous silica and largely crystalline hafnia", "design": {"dopant": "Ga", "codopant": "Te", "share": 75}, "added_cations_1e14_per_cm2": {"Ga": 1.81, "Te": 5.44}, "method": "Learned potentials made this structure. NEP89 quenched the two films, and PET-MAD relaxed them, and then, with every mass set to 25 u, melted the middle of the stack at 5000 K, held it at 3200 K for 4.5 ps, cooled it to 1400 K in 9 ps and then to 100 K, and relaxed it. r²SCAN at 500 eV (PAW, Γ point, dipole correction) then relaxed it for up to 12 steps, towards 0.12 eV/Å. Atoms tagged 0 stayed where the potentials put them, and those tagged 2 moved as one body. The undoped stacks' and crystalline oxides' values were calculated beforehand in the DFT code, with the same PAW files. A threshold shift is the vacuum step of a blank, which is the same stack with a layer of HfO₂, less this stack's.", "check_against_measurements": "This method missed its check: for six elements, differences between mean shifts were 0.32 V off, where 0.25 was allowed and predicting no change gives 0.44. That supports a large change's direction, and not its size. The other quantities are unchecked. No measured shift was compared for Ga. No measured shift was compared for Te.", "limits": "There is no silicon channel, gate metal or fixed charge, and the layer was put at the interface by hand. The potentials have no explicit long-range electrostatics. PET-MAD's energies favour large dipoles more than r²SCAN's do, so it probably exaggerates differences between layers. The slab's free faces can set its gap. The melt's height is fixed by an assumed volume for each oxide, which the added thickness mostly repeats.", "note": "This is one small glass. Its step scatters from glass to glass by 0.6 to 1.2 V, depending on the layer, so only the mean of many is a prediction. A state's shares are as the DFT code divides it among the atoms, and another division would give other shares.", "zero_of_the_shifts": "The blank only adds HfO₂ to HfO₂, which should shift nothing, yet its vacuum step lies 0.26 ± 0.05 V from that of the stack with no layer, for an unknown cause. So the zero of these shifts is unsure by about that much, and those from the blank were mostly more negative than the measured ones.", "threshold_shift_of_all_cells_V": {"mean": -0.64, "standard_error": 0.068, "cells": 127, "mean_from_the_stack_with_no_layer": -0.374}, "r2SCAN": {"vacuum_step_hafnia_less_silica_eV": -0.67, "slab_gap_eV": 2.409, "highest_filled_state_shares": {"O": 0.76, "Si": 0.0, "Hf": 0.04, "Te": 0.2, "Ga": 0.0}, "lowest_empty_state_shares": {"O": 0.44, "Si": 0.01, "Hf": 0.03, "Te": 0.51, "Ga": 0.01}, "threshold_shift_V": -0.097, "largest_force_left_eV_per_angstrom": 0.07, "dopants": {"Ga": {"effective_coordination_number": 3.91, "oxygen_bond_angstrom": 1.836, "share_of_its_oxygens_on_Si": 0.38, "share_of_its_oxygens_on_Hf": 0.25}, "Te": {"effective_coordination_number": 3.37, "oxygen_bond_angstrom": 1.93, "share_of_its_oxygens_on_Si": 0.11, "share_of_its_oxygens_on_Hf": 0.68}}, "Si_O_Si_bridges": 45, "oxygens_on_one_Si": 6, "O_O_bonds": 0}, "structure_from_the_learned_potentials": {"cell_angstrom": [10.5, 10.5, 30.0], "elements": "O Si Si O O Si Si O O Si O O O O O O Si Si O O O O O Si O O O O O Si O O Si Si Si O O O O O Si O Si O O Si O Si O O O O O O Si Si Si O Si O Si O O O O O Si Si Si O O O O O Hf O O O O O Hf O Hf O Hf O O O O Hf O O O O O Hf O Hf Hf O Hf O O Hf Hf O O O O Hf O O Hf O O Hf Hf O Hf Hf O Hf Hf O O O Hf O O O O Hf O Hf O O Hf Hf O O O O O O Te O O O Te O Te O O O O Ga Ga O O O Te O O O Te O Te", "tags": "10001001011011011111001100001111101001110010110010011001110010110010011122221221212122121122222112222121121211221221121211111121211221122211111111111111111111111111111", "positions_angstrom": [[10.225, 3.951, 10.054], [0.858, 0.258, 6.735], [0.683, 7.931, 6.387], [0.767, 7.976, 8.017], [6.061, 2.541, 12.085], [5.648, 7.048, 6.642], [1.409, 3.101, 6.8], [0.158, 10.193, 18.946], [6.904, 7.275, 5.589], [2.476, 2.001, 11.415], [0.555, 1.409, 14.872], [8.52, 2.298, 8.263], [3.881, 1.328, 11.058], [6.018, 10.458, 11.819], [2.857, 6.079, 8.107], [2.162, 1.725, 12.96], [3.434, 8.834, 14.265], [5.484, 1.335, 11.143], [9.775, 6.003, 11.7], [0.033, 0.064, 12.674], [10.346, 3.455, 6.542], [1.143, 9.414, 5.853], [2.314, 3.576, 10.928], [9.968, 9.361, 11.749], [4.306, 6.373, 5.986], [8.108, 4.556, 7.041], [7.948, 8.412, 7.674], [8.141, 2.042, 5.789], [8.351, 9.146, 11.859], [7.382, 2.416, 9.414], [8.085, 4.289, 11.728], [2.314, 8.504, 9.721], [4.611, 7.078, 12.11], [8.178, 8.204, 6.053], [6.796, 9.131, 11.309], [1.36, 10.481, 8.258], [1.685, 6.778, 5.859], [1.15, 1.57, 10.53], [6.619, 9.214, 9.7], [2.247, 9.946, 14.165], [8.206, 0.493, 6.343], [6.148, 6.028, 7.79], [7.692, 2.758, 12.137], [6.993, 0.261, 7.438], [3.045, 7.826, 15.45], [1.221, 0.587, 13.676], [1.627, 2.932, 8.387], [8.802, 3.104, 6.866], [10.232, 9.477, 10.148], [5.395, 8.51, 7.371], [6.852, 3.969, 9.292], [8.206, 1.997, 10.767], [4.066, 6.728, 10.581], [9.749, 0.4, 6.857], [2.838, 5.842, 6.513], [1.088, 3.097, 9.892], [9.101, 4.976, 10.667], [4.716, 5.852, 13.152], [6.639, 9.308, 8.106], [1.596, 1.596, 6.167], [0.746, 6.606, 11.892], [2.412, 4.269, 6.227], [6.081, 7.8, 11.889], [6.015, 1.537, 9.6], [9.667, 7.594, 5.864], [8.064, 9.692, 5.348], [2.74, 6.903, 9.624], [0.899, 9.18, 9.108], [7.376, 5.182, 8.358], [8.449, 5.828, 9.427], [0.417, 8.139, 12.256], [1.532, 6.242, 10.534], [4.555, 6.593, 22.84], [4.224, 8.342, 24.651], [3.076, 10.093, 24.225], [7.033, 4.843, 24.605], [8.48, 4.85, 20.85], [9.478, 8.346, 24.648], [7.076, 10.096, 22.646], [6.92, 7.353, 14.975], [0.412, 1.343, 23.119], [5.419, 5.422, 16.511], [5.669, 4.842, 23.127], [7.103, 4.689, 14.221], [3.079, 3.092, 24.223], [1.781, 4.848, 24.601], [0.469, 6.594, 18.887], [7.082, 6.587, 22.644], [1.412, 5.983, 13.253], [6.916, 10.29, 20.474], [4.552, 3.093, 22.832], [4.55, 10.096, 22.841], [9.803, 6.596, 22.836], [1.78, 1.343, 24.591], [9.477, 4.848, 24.652], [1.744, 10.053, 20.32], [5.888, 1.512, 21.077], [8.332, 6.593, 24.228], [5.667, 1.345, 23.13], [9.475, 1.339, 24.647], [8.33, 3.094, 24.234], [8.409, 6.496, 18.884], [1.827, 3.097, 22.639], [2.02, 2.866, 20.518], [4.442, 4.733, 18.521], [7.082, 3.093, 22.647], [2.882, 1.186, 20.057], [9.803, 3.097, 22.843], [0.532, 1.253, 20.99], [9.684, 1.439, 19.319], [9.796, 10.093, 22.83], [7.036, 8.343, 24.597], [9.836, 4.885, 19.424], [1.827, 10.09, 22.638], [1.831, 6.592, 22.639], [7.072, 3.093, 20.566], [7.091, 6.443, 20.573], [4.221, 1.347, 24.651], [1.987, 7.444, 17.075], [3.079, 6.592, 24.226], [0.481, 3.095, 19.157], [6.944, 6.69, 17.267], [1.884, 6.663, 20.443], [1.412, 5.62, 16.085], [0.719, 4.972, 20.954], [8.087, 8.429, 17.107], [0.418, 4.847, 23.124], [3.203, 8.406, 20.75], [1.783, 8.345, 24.596], [7.598, 0.994, 18.427], [0.681, 8.247, 20.92], [8.33, 10.092, 24.227], [7.033, 1.347, 24.606], [9.592, 8.329, 18.478], [6.067, 8.267, 20.973], [4.223, 4.839, 24.646], [0.416, 8.346, 23.12], [5.665, 8.344, 23.127], [10.069, 4.174, 14.495], [8.402, 1.437, 20.79], [5.94, 4.847, 21.058], [8.476, 5.615, 16.359], [4.405, 3.4, 14.655], [5.876, 6.222, 18.922], [6.538, 9.232, 15.662], [5.556, 8.312, 16.952], [4.893, 9.534, 14.616], [8.944, 1.943, 16.48], [1.442, 4.594, 14.561], [3.584, 8.161, 12.79], [7.264, 2.533, 17.334], [0.324, 8.334, 16.876], [2.66, 9.096, 18.388], [8.335, 2.138, 13.449], [8.51, 3.321, 18.816], [5.305, 5.042, 14.684], [9.495, 2.322, 14.804], [3.044, 6.41, 18.602], [8.38, 9.103, 19.881], [5.241, 10.191, 19.298], [3.954, 2.103, 15.946], [3.548, 3.339, 17.304], [5.894, 3.329, 18.872], [5.627, 1.356, 16.43], [4.414, 8.517, 19.198], [3.256, 4.354, 20.091], [8.406, 5.974, 14.522]]}, "structure_after_r2SCAN": {"cell_angstrom": [10.5, 10.5, 30.0], "elements": "O Si Si O O Si Si O O Si O O O O O O Si Si O O O O O Si O O O O O Si O O Si Si Si O O O O O Si O Si O O Si O Si O O O O O O Si Si Si O Si O Si O O O O O Si Si Si O O O O O Hf O O O O O Hf O Hf O Hf O O O O Hf O O O O O Hf O Hf Hf O Hf O O Hf Hf O O O O Hf O O Hf O O Hf Hf O Hf Hf O Hf Hf O O O Hf O O O O Hf O Hf O O Hf Hf O O O O O O Te O O O Te O Te O O O O Ga Ga O O O Te O O O Te O Te", "tags": "10001001011011011111001100001111101001110010110010011001110010110010011122221221212122121122222112222121121211221221121211111121211221122211111111111111111111111111111", "positions_angstrom": [[10.245, 4.007, 10.019], [0.858, 0.258, 6.735], [0.683, 7.931, 6.387], [0.767, 7.976, 8.017], [6.069, 2.642, 12.077], [5.648, 7.048, 6.642], [1.409, 3.101, 6.8], [-0.236, 10.644, 18.533], [6.904, 7.275, 5.589], [2.442, 2.129, 11.484], [0.363, 1.4, 14.898], [8.52, 2.298, 8.263], [3.856, 1.418, 11.248], [6.037, 10.539, 11.824], [2.857, 6.079, 8.107], [1.928, 1.97, 12.998], [3.27, 8.955, 14.028], [5.465, 1.419, 11.189], [9.752, 6.135, 11.602], [-0.113, 0.183, 12.589], [10.346, 3.455, 6.542], [1.143, 9.414, 5.853], [2.323, 3.664, 10.893], [9.92, 9.413, 11.716], [4.306, 6.373, 5.986], [8.108, 4.556, 7.041], [7.948, 8.412, 7.674], [8.141, 2.042, 5.789], [8.314, 9.152, 11.834], [7.377, 2.421, 9.427], [8.15, 4.322, 11.715], [2.321, 8.546, 9.697], [4.537, 7.169, 11.965], [8.178, 8.204, 6.053], [6.766, 9.196, 11.296], [1.36, 10.481, 8.258], [1.685, 6.778, 5.859], [1.173, 1.633, 10.544], [6.606, 9.269, 9.69], [2.128, 10.098, 13.917], [8.206, 0.493, 6.343], [6.148, 6.028, 7.79], [7.7, 2.815, 12.148], [6.993, 0.261, 7.438], [2.805, 7.992, 15.227], [1.034, 0.726, 13.618], [1.627, 2.932, 8.387], [8.802, 3.104, 6.866], [10.207, 9.485, 10.115], [5.395, 8.51, 7.371], [6.852, 3.969, 9.292], [8.198, 2.018, 10.785], [4.109, 6.799, 10.421], [9.749, 0.4, 6.857], [2.838, 5.842, 6.513], [1.103, 3.145, 9.884], [9.123, 5.03, 10.635], [4.575, 5.908, 12.934], [6.639, 9.308, 8.106], [1.596, 1.596, 6.167], [0.728, 6.697, 11.858], [2.412, 4.269, 6.227], [6.012, 7.887, 11.852], [5.981, 1.582, 9.633], [9.667, 7.594, 5.864], [8.064, 9.692, 5.348], [2.73, 6.944, 9.574], [0.899, 9.18, 9.108], [7.376, 5.182, 8.358], [8.442, 5.853, 9.394], [0.402, 8.228, 12.253], [1.543, 6.318, 10.52], [4.024, 7.024, 22.456], [3.694, 8.774, 24.266], [2.546, 10.524, 23.84], [6.503, 5.274, 24.22], [7.995, 5.274, 20.503], [8.948, 8.777, 24.264], [6.546, 10.528, 22.261], [6.714, 7.554, 14.685], [-0.118, 1.775, 22.734], [5.135, 5.671, 16.211], [5.139, 5.274, 22.742], [6.955, 4.853, 14.058], [2.549, 3.524, 23.838], [1.251, 5.28, 24.216], [0.016, 7.02, 18.503], [6.552, 7.018, 22.259], [1.354, 5.981, 13.175], [6.442, 10.743, 20.083], [4.022, 3.524, 22.447], [4.02, 10.527, 22.456], [9.273, 7.028, 22.451], [1.25, 1.775, 24.206], [8.947, 5.28, 24.267], [1.266, 10.522, 19.959], [5.389, 1.95, 20.687], [7.802, 7.025, 23.844], [5.137, 1.777, 22.745], [8.945, 1.77, 24.262], [7.8, 3.526, 23.849], [7.954, 7.006, 18.625], [1.296, 3.528, 22.254], [1.457, 3.281, 20.138], [3.981, 5.102, 18.225], [6.552, 3.525, 22.262], [2.375, 1.634, 19.655], [9.272, 3.529, 22.458], [0.032, 1.675, 20.601], [9.179, 1.836, 18.831], [9.266, 10.525, 22.446], [6.506, 8.774, 24.212], [9.329, 5.317, 19.041], [1.296, 10.522, 22.253], [1.301, 7.024, 22.254], [6.596, 3.498, 20.204], [6.596, 6.834, 20.223], [3.691, 1.779, 24.266], [1.571, 7.833, 16.776], [2.549, 7.024, 23.842], [-0.049, 3.525, 18.747], [6.561, 7.005, 16.971], [1.383, 7.107, 20.086], [0.906, 6.007, 15.948], [0.23, 5.392, 20.556], [7.788, 8.765, 16.699], [-0.113, 5.279, 22.739], [2.734, 8.819, 20.4], [1.253, 8.777, 24.211], [7.063, 1.392, 18.133], [0.155, 8.687, 20.492], [7.8, 10.524, 23.842], [6.503, 1.779, 24.221], [9.24, 8.783, 18.146], [5.62, 8.692, 20.574], [3.693, 5.27, 24.261], [-0.114, 8.778, 22.736], [5.135, 8.776, 22.742], [9.921, 4.266, 14.466], [7.933, 1.906, 20.39], [5.405, 5.245, 20.652], [8.188, 5.887, 16.231], [4.207, 3.504, 14.4], [5.422, 6.59, 18.563], [6.379, 9.482, 15.329], [5.319, 8.664, 16.631], [4.71, 9.686, 14.304], [8.759, 2.246, 16.577], [1.236, 4.788, 14.635], [3.437, 8.216, 12.582], [6.792, 2.901, 17.03], [-0.045, 8.789, 16.523], [2.22, 9.488, 18.044], [8.262, 2.216, 13.502], [7.946, 3.804, 18.466], [5.125, 5.117, 14.45], [9.385, 2.44, 14.895], [2.6, 6.779, 18.321], [7.954, 9.699, 19.395], [4.71, 10.617, 18.969], [3.554, 2.359, 15.734], [3.079, 3.763, 16.914], [5.446, 3.654, 18.414], [5.177, 1.649, 16.313], [3.95, 8.936, 18.866], [2.8, 4.663, 19.737], [8.2, 6.172, 14.387]]}, "run_times": ["melt and quench of 2 cells with the learned potential PET-MAD, 64 runs (167 atoms): 2,304 to 5,700 s each on 4 vCPUs (AMD EPYC, Intel Xeon).", "r²SCAN relaxation, 128 runs (167 atoms): 124 to 1,288 s each on 16 vCPUs (AMD EPYC, Intel Xeon).", "HSE06 single point, 3 runs (167 atoms): 437 to 602 s each on 16 vCPUs (AMD EPYC)."]}